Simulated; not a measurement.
{"formula": "Sr2RhPt3As4", "space_group": "P-4m2", "property": "electric field gradients and quadrupole couplings", "method": {"name": "r²SCAN", "program": "dft", "known_error": "In our tests on 74 crystals, 83 quadrupole couplings of various elements lay typically 10% from the measured ones, and within 25% four times in five, though small ones can be far off."}, "notes": ["The gradients are for atoms at rest. Vzz is the tensor's principal value of largest size. A coupling is the size of eQVzz/h, for the isotope's tabulated quadrupole moment Q (Stone, IAEA, INDC(NDS)-0833, 2021). A site's number counts its element's sites in the structure's order.", "Spin–orbit coupling is left out, which can move the gradients at and beside Pt. In our tests it moved some heavy elements' by next to nothing, and Bi's in Bi₂Se₃ by over half."], "caution": "Some of these results are doubtful; see the notes after them.", "structure": {"cell": {"a": 4.47, "c": 9.883}, "sites": [["Sr", "2g", 0, 0.5, 0.2539], ["Rh", "1a", 0, 0, 0], ["Pt", "1b", 0.5, 0.5, 0], ["Pt", "2g", 0, 0.5, 0.6191], ["As", "1c", 0.5, 0.5, 0.5], ["As", "1d", 0, 0, 0.5], ["As", "2g", 0, 0.5, 0.8752]], "relaxed_in": "r²SCAN", "starting_structure": "a calculated one from the Alexandria database"}, "values": {"sites": {"Sr": {"Vzz_1e21_V_per_m2": 0.16, "asymmetry": 0.27, "isotope": "87Sr", "quadrupole_coupling_size_MHz": 1.2, "highest_NQR_line_MHz": 0.198}, "Rh": {"Vzz_1e21_V_per_m2": 1.2, "asymmetry": 0.0}, "Pt1": {"Vzz_1e21_V_per_m2": null}, "Pt2": {"Vzz_1e21_V_per_m2": null}, "As1": {"Vzz_1e21_V_per_m2": -9.53, "asymmetry": 0.0, "Vzz_axis": "along c", "isotope": "75As", "quadrupole_coupling_size_MHz": 71.7, "highest_NQR_line_MHz": 35.8}, "As2": {"Vzz_1e21_V_per_m2": -8.95, "asymmetry": 0.0, "Vzz_axis": "along c", "isotope": "75As", "quadrupole_coupling_size_MHz": 67.3, "highest_NQR_line_MHz": 33.7}, "As3": {"Vzz_1e21_V_per_m2": -3.25, "asymmetry": 0.22, "Vzz_axis": "at right angles to c", "isotope": "75As", "quadrupole_coupling_size_MHz": 24.4, "highest_NQR_line_MHz": 12.3}}}, "ground_state": {"method": "r²SCAN", "program": "dft", "energy_above_hull_meV_per_atom": 89, "magnetic_order": "none"}, "notes_on_the_results": {"notes": ["In 10²¹ V/m², Vzz comes out as +3.27 (asymmetry 0.00) at Pt1 and +0.3 (asymmetry 0.77) at Pt2. That isn't given as a value, since it's what is left of large parts that cancel, on which our codes have disagreed.", "By Löwdin's projections, As1's p orbital along the axis of Vzz holds 1.28 electrons, and the two across it 1.10 each on average; As2's p orbital along the axis of Vzz holds 1.28 electrons, and the two across it 1.11 each on average; As3's p orbital along the axis of Vzz holds 1.20 electrons, and the two across it 1.19 each on average. These counts move charge from anions to cations, so they compare only between sites with like neighbours, and to about 0.03 electron. In our tests an imbalance of under 0.2 electron followed the gradient poorly.", "At Sr and Rh, a coarser mesh of k-points may change the gradient by up to a quarter, or by 0.04 × 10²¹ V/m² where it is small."]}, "run_times": {"this_property": ["r²SCAN single point with electric field gradients, 2 runs (10 atoms): 19 s (968 k-points) and 20 s (1,944 k-points) on 16 vCPUs (AMD EPYC).", "r²SCAN single point (10 atoms, 432 k-points): 44 s on 4 vCPUs (AMD EPYC).", "Together these used 13 vCPU-minutes."]}}